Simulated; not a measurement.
{"formula": "CaCu2O3", "space_group": "Cmmm", "property": "magnetic ground state among collinear orders", "method": {"name": "r²SCAN", "program": "dft", "known_error": "On insulators without a U in our tests, it told rightly whether a magnet has a net moment or is an antiferromagnet in 124 of 135, missed measured ordered moments by 0.4 μB on average, and gave an order to 9 of 22 that really have none. Its competing phases and elements may have used one too. Put on one zero, their energies agreed within 0.13 meV per atom in nine of ten, but about one magnetic run in fifty ended in another state."}, "notes": ["The moments are spins alone, and a site's is that within a sphere whose radius is about 0.4 of its atom's shortest bond.", "A label such as O2 counts that element's sites, in the structure's order."], "caution": "Some of these results are doubtful; see the notes after them.", "values": {"magnetic_order": "antiferromagnetic", "kind_of_order_is_decided_in_this_method": true, "net_moment_μB_per_formula_unit": 0.0, "site_moments_μB": {"Cu": [0.51, -0.51], "O2": [0.07, -0.07]}, "list_of_orders": [{"order": "the ground state's order (spins opposed in half of the Cu–Cu pairs at 2.71 Å, all at 3.23 Å, all at 3.78 Å and all at 3.88 Å)", "energy_meV_per_magnetic_atom": -102}, {"order": "spins opposed in half of the Cu–Cu pairs at 2.71 Å, none at 3.23 Å, all at 3.78 Å and all at 3.88 Å", "energy_meV_per_magnetic_atom": -100}, {"order": "spins opposed in half of the Cu–Cu pairs at 2.71 Å, all at 3.23 Å, none at 3.78 Å and all at 3.88 Å", "energy_meV_per_magnetic_atom": -48}, {"order": "spins opposed in half of the Cu–Cu pairs at 2.71 Å, none at 3.23 Å, none at 3.78 Å and all at 3.88 Å", "energy_meV_per_magnetic_atom": -47}, {"order": "parallel spins (0.3 μB on Cu)", "energy_meV_per_magnetic_atom": 0}]}, "structure": {"cell": {"a": 3.871, "b": 11.393, "c": 3.224}, "sites": [["Ca", "2a", 0, 0, 0], ["Cu", "4j", 0, 0.334, 0.5], ["O", "2c", 0.5, 0, 0.5], ["O", "4j", 0, 0.166, 0.5]], "relaxed_in": "r²SCAN", "starting_structure": "a calculated one from the Open Quantum Materials Database"}, "ground_state": {"method": "r²SCAN", "program": "dft", "energy_above_hull_meV_per_atom": 41}, "notes_on_the_results": {"notes": ["By their coarse meshes of k-points, the list's energies can be several meV off.", "Spins are opposed in half of the Cu–Cu pairs at 2.72 Å and in all at 3.22 Å. The pairs that O bridges at over 140° are Cu–O–Cu at 3.78 Å (180°) and 3.87 Å (180°), all opposed.", "This is the lowest state found from 13 collinear starts. The list's distances and energies, per Cu, are from rougher runs with fewer k-points, on the structure relaxed from parallel spins. With the two compared states relaxed and with the full k-points, this state lies 103 meV per Cu below parallel spins. The list leaves out further states, from +1.1 up. In the list, the state at 0 is a metal.", "Without a U, the gap in r²SCAN of a compound with moments on an open d shell can be several times too narrow."]}}